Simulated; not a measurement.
{"formula": "Zn2NiSbO6", "space_group": "P2_1/m", "property": "band gap and magnetic moments under pressure", "method": {"name": "r²SCAN+U (U = 2.4 eV on Ni), from cells of slightly less and more volume with the shape and atoms relaxed, at 0 K", "program": "dft", "known_error": "In our tests of r²SCAN on nine mostly stiff crystals without moments, the gap's dE/d ln V was on average 1.0 eV from the measured one and its dE/dP 7 meV per GPa, though a soft crystal's error per GPa can be many times that, and those tests say nothing of a magnet's slopes."}, "notes": ["The slopes leave out spin–orbit coupling, which can change them.", "The remaining notes are on the crystal's structure and ground state.", "In our tests on oxides, the gap in r²SCAN with a U missed measured ones by 0.5 eV on average, and was about as often too wide as too narrow.", "r²SCAN+U can choose the wrong magnetic order, or give one to a crystal that really has none."], "caution": "The crystal's structure or ground state is in some doubt; see the notes after the results.", "values": {"gap_slope_with_pressure_meV_per_GPa": null, "gap_slope_with_log_volume_eV": null, "least_direct_gap_slope_with_log_volume_eV": null, "log_moment_slope_with_log_volume": 2.22, "hydrostatic_bulk_modulus_GPa": 175}, "structure": {"cell": {"a": 5.186, "b": 7.522, "c": 5.219, "beta": 93.46}, "sites": [["Zn", "2e", 0.0174, 0.25, 0.5341], ["Zn", "2e", 0.5568, 0.25, 0.0203], ["Ni", "2a", 0, 0, 0], ["Sb", "2d", 0.5, 0, 0.5], ["O", "2e", 0.4152, 0.25, 0.6268], ["O", "2e", 0.9199, 0.25, 0.8941], ["O", "4f", 0.1895, 0.5698, 0.6642], ["O", "4f", 0.3204, 0.0624, 0.1674]], "relaxed_in": "r²SCAN+U (U = 2.4 eV on Ni)", "starting_structure": "a calculated one from the Alexandria database"}, "ground_state": {"method": "r²SCAN+U", "program": "dft", "energy_above_hull_meV_per_atom": 134, "band_gap_eV": 0.06, "band_gap_with_spin_orbit_eV": 0.07, "magnetic_order": "antiferromagnetic", "kind_of_order_is_decided_in_this_method": false}, "notes_on_the_results": {"notes": ["With 1% less and more volume (steps of 0.01 in ln V), and the shape and atoms relaxed, in the same magnetic order, the pressure changes by +1.80 and −1.70 GPa, which is a bulk modulus of 175 GPa. Each 1% of volume changes a by 0.28%, b by 0.34% and c by 0.39%, and the angles too.", "The r²SCAN+U gap falls under 0.05 eV, which counts as none, when stretched, so no slope is given. From the squeezed cell to the stretched one, the conduction bands begin 0.086, 0.064 and 0.041 eV above the top of the valence bands.", "The integral of the spin density's size, which is 0.17 μB per atom, changes by −2.19% when squeezed and by +2.24% when stretched, so d ln m/d ln V is 2.22.", "The remaining notes are on the crystal's structure and ground state.", "The magnetic order is undecided, since the lowest states are too close to rank with confidence.", "The ground state's band edges weren't searched for again with spin–orbit coupling, so its gap with that may be too wide."]}, "run_times": {"this_property": ["r²SCAN+U relaxation in a fixed cell, 7 runs (40 atoms, 240 k-points, spin-polarised): from 2.6 min (1 step) to 4.3 min (5 steps) on 16 vCPUs (Intel Xeon), summing to 25 min.", "r²SCAN+U single point with band energies, 3 runs (40 atoms, 240 k-points, spin-polarised): from 2.2 min (bands at 197 k-points) to 5.8 min (bands at 175 k-points) on 16 vCPUs (Intel Xeon), summing to 13 min.", "Together these used 10 vCPU-hours."]}}